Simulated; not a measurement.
{"formula": "Ag9Au2Sb", "space_group": "P4/mmm", "property": "plasma frequency and Fermi velocity", "method": {"name": "r²SCAN", "program": "The DFT code and BoltzTraP2 26.3.1", "known_error": "In our tests on 28 metals, its plasma frequencies missed the measured ones by 13% in the median and were mostly too high, most of all in the magnets Fe and FeSn, at 1.7 and 2.6 times the measured."}, "notes": ["BoltzTraP2 interpolated the bands from 1598 irreducible k-points. The sums over the Fermi surface are at 300 K, without spin–orbit coupling. The plasma frequency is Drude's, unscreened. All electrons are taken to have one mean free path λ, which isn't calculated. Correlations that make electrons heavier are left out."], "structure": {"cell": {"a": 4.169, "c": 12.413}, "sites": [["Ag", "1a", 0, 0, 0], ["Ag", "2e", 0, 0.5, 0.5], ["Ag", "2g", 0, 0, 0.338], ["Ag", "4i", 0, 0.5, 0.1762], ["Au", "2h", 0.5, 0.5, 0.3391], ["Sb", "1c", 0.5, 0.5, 0]], "relaxed_in": "r²SCAN", "starting_structure": "a calculated one from the Alexandria database"}, "values": {"plasma_frequency_eV": 6.64, "rms_fermi_velocity_1e5_m_per_s": 10.9, "resistivity_times_mean_free_path_1e-16_ohm_m2": 12.6, "lowest_plasma_frequency_eV": 6.61, "highest_plasma_frequency_eV": 6.65, "resistivity_times_mean_free_path_along_best_axis_1e-16_ohm_m2": 12.4, "resistivity_times_mean_free_path_along_worst_axis_1e-16_ohm_m2": 12.8}, "ground_state": {"method": "r²SCAN", "program": "dft", "energy_above_hull_meV_per_atom": 24, "magnetic_order": "none"}, "notes_on_the_results": {"notes": ["The plasma frequency is 6.65 eV in the ab plane and 6.61 along c, with a root mean square of 6.64. On their own k-mesh, these sums have 0.26 states per eV and atom at the Fermi level.", "The resistivity times λ is 12.4 × 10⁻¹⁶ Ω m² in the ab plane and 12.8 along c, with a harmonic mean of 12.6."]}, "run_times": {"this_property": ["r²SCAN single point with band energies (12 atoms, 196 k-points, bands at 50 k-points): 19 s on 4 vCPUs (AMD EPYC).", "r²SCAN single point with band energies, 10 runs (12 atoms, 196 k-points): from 14 s (bands at 105 k-points) to 37 s (bands at 612 k-points) on 16 vCPUs (AMD EPYC), summing to 4.8 min.", "BoltzTraP2, band interpolation and Boltzmann transport, 5 runs (12 atoms, 7 bands): from 12 s (50 irreducible k-points) to 32 s (1,598 irreducible k-points) on 4 vCPUs (AMD EPYC), summing to 86 s.", "Together these used 83 vCPU-minutes."]}}